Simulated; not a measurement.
{"material": "C2/c Pd₅B₂(100) on Pbcn Mo₂C(010)", "family": "joints between two conductors", "design": {"substrate": "Mo2C", "film": "Pd5B2", "fit": 1}, "method": "One abrupt interface between two stoichiometric slabs in vacuum, at 0 K, with the film strained to the substrate. Indices are on the axes of each space group's standard setting. Each crystal was relaxed beforehand in r²SCAN+rVV10 in VASP. The learned potential PET-MAD ranked its faces and endings, and with D3 chose the arrangement, and but for magnetic metals and some other magnets set the film's thinning and inner displacements and each slab's far face, which DFT holds as they are. r²SCAN+rVV10 in our DFT code (PAW, 480 eV, dipole correction) relaxed up to 6 Å on each side of the interface, and the same atoms of each slab alone, for up to three pairs of endings. The values are those of the pair with the highest work of separation less the cost of its two cuts, which is the potential's less what the bare slabs gain in DFT.", "check_against_measurements": {"summary": "The works were compared with published values for 30 pairs. The 6 pairs of solid elements, whose values rest on estimated surface energies, were 0.27 J/m² off (root mean square), but the 24 of a metal on a carbide, nitride or boride, mostly measured as liquid drops and then raised by 28% (the median by which the solid metals' calculated surface energies exceed their liquids' measured surface tensions), were 1.3 J/m² too high on average, and their differences hardly beat predicting none (1.15 against 1.26 J/m²). The work functions of 41 faces, nearly all of elements, were 0.31 eV off, and 0.11 eV too low on average. Works between other compounds, and the distance, are unchecked. About a fifth of the library was added after this comparison: most of its magnets, ordered alloys and semimetals, every crystal of over 24 atoms, and those with Pr, Nd or a noble gas.", "properties": {"work of separation": {"bar": "missed, with an error in a change of 1.18 J/m², against a bar of 0.45 and 1.44 for predicting no change", "least_change_taken_as_resolved": "1.45 J/m²"}, "contact potential": {"bar": "missed, with an error in a change of 0.41 eV, against a bar of 0.30 and 0.82 for predicting no change", "least_change_taken_as_resolved": "0.45 eV"}}}, "warnings": ["Nothing tests how far the two crystals would react in time, or whether this interface could be grown. Other faces, endings or oxygen contents can give very different values."], "substrate": {"formula": "Mo2C", "space_group": "Pbcn", "lattice_lengths_A": [4.721, 6.046, 5.207], "face": "(010)", "cells_in_the_ending": 1, "outer_planes_before_relaxing": "Mo₂C, Mo₂C at 1.5 Å", "on_the_relaxed_bare_face": "each element's outermost atom lies at a depth of 0.0 Å for C and 0.2 Å for Mo", "bare_work_function_eV": 4.41}, "film": {"formula": "Pd5B2", "space_group": "C2/c", "lattice_lengths_A": [12.818, 4.963, 5.477], "face": "(100)", "cells_in_the_ending": 1, "outer_planes_before_relaxing": "Pd₂B₂, Pd₂ at 1.5 Å, Pd₂ at 2.4 Å", "on_the_relaxed_bare_face": "each element's outermost atom lies at a depth of 0.0 Å for Pd and 0.6 Å for B", "note": "The lattice lengths are the unstrained crystal's, and the bare levels the strained film's.", "bare_work_function_eV": 4.73}, "fit": "1 cell of Pd₅B₂(100) on 1 of Mo₂C(010), with [010] along [100], in 24.6 Å² and 52 atoms; the film is strained by −4.9% and −4.9% in the plane and +7.1% along its normal", "values": {"work_of_separation_J_per_m2": 4.27, "shortest_distance_across_A": 1.57, "contact_potential_eV": 0.33}, "standard_errors": {}, "definitions": {"work_of_separation_J_per_m2": "The energy to part the interface into two relaxed slabs, with the film still strained.", "shortest_distance_across_A": "The shortest distance between an atom of the substrate and one of the film.", "contact_potential_eV": "The film's work function less the substrate's, on the bare faces that join."}, "search": ["the learned potential PET-MAD, with D3's dispersion, relaxed 48 placings of 6 pairs of endings, and has a work of separation of 4.28 J/m² for this one", "Mo₂C ends, before relaxing and in one cell of its face, in Mo₂C, Mo₂C at 1.5 Å", "Pd₅B₂ ends, before relaxing and in one cell of its face, in Pd₂B₂, Pd₂ at 1.5 Å, Pd₂ at 2.4 Å"], "other_endings": ["in the same DFT with Pd₅B₂ ending in Pd₂, Pd₂B₂ at 1.3 Å, Pd₂ at 2.7 Å, which ranks 0.14 J/m² behind: contact potential +0.04 eV and work of separation 4.12 J/m², with a bare work function of 4.45 eV for Pd₅B₂ and Pd–C nearest across (its joined cell's furthest atom, of Pd, moved 1.30 Å; less sure, for a rearranged joined cell and the start of a reaction or of mixing)", "in the same DFT with Mo₂C ending in another arrangement of the same planes and Pd₅B₂ ending in Pd₂, Pd₂B₂ at 1.3 Å, Pd₂ at 2.7 Å, which ranks 0.29 J/m² behind: contact potential +0.26 eV and work of separation 3.97 J/m², with a bare work function of 4.19 eV for Mo₂C, a bare work function of 4.45 eV for Pd₅B₂ and Pd–C nearest across (its joined cell's furthest atom, of Pd, moved 1.22 Å; less sure, for a rearranged joined cell and the start of a reaction or of mixing)"], "bonding": "shortest distance across 1.57 Å (B–C, the film's atom first); contacts within 1.17 times their covalent radii and 0.7 Å of both atoms' shortest: B–C 4.1 per nm² at 1.57 Å, B–Mo 8.1 per nm² at 2.28–2.53 Å, Pd–Mo 16.3 per nm² at 2.59–3.04 Å", "structure": {"cell_A": [[4.721, 0.0, 0.0], [0.0, 5.207, 0.0], [0.0, 0.0, 38.4]], "symbols": "Mo Mo C C Mo Mo Mo Mo C C Mo Mo Mo Mo C C Mo Mo Mo Mo C C Mo Mo Pd Pd Pd Pd B B Pd Pd Pd Pd B B Pd Pd Pd Pd Pd Pd B B Pd Pd Pd Pd B B Pd Pd", "substrate_atoms": 24, "positions_from_the_learned_potential_A": [[1.39, 4.79, 7.17], [3.34, 3.02, 7.17], [2.36, 1.3, 6.95], [0.0, 3.91, 8.48], [1.21, 2.19, 8.54], [3.51, 0.41, 8.54], [3.52, 3.01, 10.0], [1.2, 4.8, 10.0], [4.72, 1.3, 10.03], [2.36, 3.9, 11.54], [3.57, 0.41, 11.54], [1.15, 2.19, 11.54], [1.15, 4.8, 13.01], [3.55, 3.02, 13.02], [2.35, 1.3, 13.02], [0.02, 3.93, 14.53], [1.2, 2.19, 14.57], [3.51, 0.42, 14.58], [3.48, 3.02, 15.9], [1.23, 4.78, 16.03], [4.69, 1.29, 16.09], [2.42, 3.89, 17.58], [3.32, 0.55, 17.53], [1.31, 2.14, 17.43], [2.25, 3.99, 31.45], [3.13, 1.39, 31.45], [0.78, 2.13, 30.06], [4.62, 4.74, 30.07], [1.9, 0.33, 30.09], [3.49, 2.93, 30.1], [2.31, 4.04, 28.64], [3.09, 1.43, 28.64], [0.74, 0.78, 27.5], [4.66, 3.38, 27.51], [1.21, 4.45, 26.19], [4.19, 1.85, 26.18], [2.25, 2.63, 26.04], [3.16, 0.03, 26.05], [4.71, 3.36, 24.68], [0.69, 0.75, 24.68], [3.16, 1.49, 23.26], [2.25, 4.1, 23.36], [4.2, 4.92, 23.2], [1.21, 2.25, 23.14], [4.6, 3.36, 21.94], [0.81, 0.7, 21.78], [3.18, 0.06, 20.48], [2.2, 2.81, 20.76], [3.22, 3.76, 18.92], [1.95, 1.31, 19.43], [4.49, 2.18, 19.51], [0.8, 4.76, 18.95]], "relaxed_positions_A": [[1.39, 4.79, 7.17], [3.34, 3.02, 7.17], [2.36, 1.3, 6.95], [0.0, 3.91, 8.48], [1.21, 2.19, 8.54], [3.51, 0.41, 8.54], [3.52, 3.01, 10.0], [1.2, 4.8, 10.0], [4.72, 1.3, 10.03], [2.36, 3.9, 11.54], [3.57, 0.41, 11.54], [1.15, 2.19, 11.54], [1.16, 4.8, 13.02], [3.55, 3.03, 13.04], [2.36, 1.3, 13.02], [0.02, 3.91, 14.53], [1.21, 2.17, 14.58], [3.51, 0.42, 14.58], [3.52, 3.02, 15.95], [1.19, 4.76, 16.06], [4.69, 1.28, 16.12], [2.37, 3.91, 17.63], [3.35, 0.51, 17.55], [1.35, 2.14, 17.45], [2.23, 4.0, 31.47], [3.11, 1.39, 31.47], [0.75, 2.14, 30.08], [4.59, 4.74, 30.09], [1.88, 0.33, 30.11], [3.47, 2.94, 30.12], [2.28, 4.04, 28.66], [3.07, 1.44, 28.66], [0.71, 0.79, 27.52], [4.64, 3.39, 27.52], [1.19, 4.46, 26.2], [4.17, 1.86, 26.2], [2.23, 2.64, 26.06], [3.13, 0.04, 26.07], [4.68, 3.36, 24.7], [0.67, 0.76, 24.7], [3.14, 1.49, 23.26], [2.23, 4.1, 23.33], [4.18, 4.9, 23.19], [1.2, 2.25, 23.18], [4.61, 3.34, 21.93], [0.78, 0.71, 21.8], [3.13, 0.04, 20.54], [2.21, 2.77, 20.72], [3.23, 3.72, 18.93], [1.85, 1.21, 19.46], [4.47, 2.09, 19.5], [0.72, 4.65, 19.02]], "largest_force_eV_per_A": 0.06}, "run_times": ["structure search with the learned potential PET-MAD and D3 (52 atoms): 146 s on 16 vCPUs (AMD EPYC).", "r²SCAN+rVV10 relaxation of a slab in our DFT code, 7 runs (24 to 52 atoms): 70 to 241 s each on 16 vCPUs (Intel Xeon).", "r²SCAN+rVV10 single point of a slab in our DFT code, 7 runs (24 to 52 atoms): 25 to 144 s each on 16 vCPUs (Intel Xeon)."]}